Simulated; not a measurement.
{"formula": "SrCu2F8", "space_group": "I422", "property": "infrared spectrum", "method": {"name": "r²SCAN, from the harmonic vibrations at Γ and the Born charges", "program": "dft", "known_error": "In our tests of r²SCAN on 200 measured infrared and Raman lines of 41 crystals, half of the frequencies were within 1.6% and nine in ten within 7%, soft ones worst, but no intensity was compared with a measurement."}, "notes": ["By symmetry, the optical modes are 3A1 + 4B1 + 3B2, seen in Raman spectra alone; 4A2, seen in infrared spectra alone; and 8E, seen in both Raman and infrared spectra.", "Only a few kinds of bond are examined in naming a mode's motion, so it may also stretch others.", "The lines are at their harmonic, transverse frequencies, and a negative one is imaginary. Stability away from Γ wasn't calculated. Intensities are areas, averaged over directions and for a mole of the formula as it's written. A relative one has the largest as 100, and is null where symmetry forbids the line. Brackets give the direction of the field that is absorbed. Only the main shares of the kinetic energy are given.", "The remaining notes are on the crystal's structure and ground state.", "In our tests on oxides and fluorides of Cu or Ag that is beyond divalent, the gap in r²SCAN was typically 45 to 65% narrower than HSE06's, which may itself be too wide."], "caution": "Some of these results are doubtful; see the notes after them.", "structure": {"cell": {"a": 5.426, "c": 10.891}, "sites": [["Sr", "2a", 0, 0, 0], ["Cu", "4d", 0, 0.5, 0.25], ["F", "16k", 0.1596, 0.3334, 0.8626]], "relaxed_in": "r²SCAN", "starting_structure": "a calculated one, made by putting other elements into a structure from the Materials Project or the Crystallography Open Database and relaxing it with the learned potential PET-OMat"}, "values": {"infrared_active_lines": 12, "strongest_line_cm-1": null, "as_calculated_for_the_unstable_structure": {"strongest_line_cm-1": 665, "its_intensity_km_per_mol": 538, "total_intensity_km_per_mol": 1704, "highest_polar_longitudinal_frequency_cm-1": 714, "lines": [{"frequency_cm-1": -35, "symmetry": "E (⊥ c)", "relative_intensity": 0, "raman_active": true, "kinetic_energy": "F 96%", "motion": "turns CuF₄ groups"}, {"frequency_cm-1": 34, "symmetry": "B1", "relative_intensity": null, "raman_active": true, "kinetic_energy": "F 64%, Cu 36%", "motion": "shifts CuF₄ groups"}, {"frequency_cm-1": 110, "symmetry": "E (⊥ c)", "relative_intensity": 15, "raman_active": true, "kinetic_energy": "Cu 45%, F 43%", "motion": "shifts CuF₄ groups"}, {"frequency_cm-1": 144, "symmetry": "A2 (∥ c)", "relative_intensity": 15, "raman_active": false, "kinetic_energy": "Sr 57%, F 37%"}, {"frequency_cm-1": 154, "symmetry": "E (⊥ c)", "relative_intensity": 7, "raman_active": true, "kinetic_energy": "Sr 57%, Cu 35%"}, {"frequency_cm-1": 156, "symmetry": "B1", "relative_intensity": null, "raman_active": true, "kinetic_energy": "F 92%", "motion": "turns CuF₄ groups"}, {"frequency_cm-1": 176, "symmetry": "E (⊥ c)", "relative_intensity": 7, "raman_active": true, "kinetic_energy": "F 98%", "motion": "turns CuF₄ groups"}, {"frequency_cm-1": 194, "symmetry": "B2", "relative_intensity": null, "raman_active": true, "kinetic_energy": "F 100%", "motion": "bends CuF₄ groups"}, {"frequency_cm-1": 233, "symmetry": "A2 (∥ c)", "relative_intensity": 22, "raman_active": false, "kinetic_energy": "F 79%, Sr 19%", "motion": "turns CuF₄ groups"}, {"frequency_cm-1": 252, "symmetry": "A1", "relative_intensity": null, "raman_active": true, "kinetic_energy": "F 100%", "motion": "bends CuF₄ groups"}, {"frequency_cm-1": 278, "symmetry": "A2 (∥ c)", "relative_intensity": 0, "raman_active": false, "kinetic_energy": "F 84%, Cu 15%", "motion": "bends CuF₄ groups"}, {"frequency_cm-1": 288, "symmetry": "E (⊥ c)", "relative_intensity": 54, "raman_active": true, "kinetic_energy": "F 69%, Cu 29%", "motion": "bends CuF₄ groups"}, {"frequency_cm-1": 308, "symmetry": "A1", "relative_intensity": null, "raman_active": true, "kinetic_energy": "F 100%", "motion": "bends CuF₄ groups"}, {"frequency_cm-1": 309, "symmetry": "B2", "relative_intensity": null, "raman_active": true, "kinetic_energy": "F 100%", "motion": "bends CuF₄ groups"}, {"frequency_cm-1": 310, "symmetry": "B1", "relative_intensity": null, "raman_active": true, "kinetic_energy": "F 82%, Cu 18%", "motion": "bends CuF₄ groups"}, {"frequency_cm-1": 317, "symmetry": "E (⊥ c)", "relative_intensity": 4, "raman_active": true, "kinetic_energy": "F 84%, Cu 16%", "motion": "bends CuF₄ groups"}, {"frequency_cm-1": 523, "symmetry": "E (⊥ c)", "relative_intensity": 5, "raman_active": true, "kinetic_energy": "F 100%", "motion": "stretches Cu–F antisymmetrically"}, {"frequency_cm-1": 582, "symmetry": "A1", "relative_intensity": null, "raman_active": true, "kinetic_energy": "F 100%", "motion": "stretches Cu–F symmetrically"}, {"frequency_cm-1": 586, "symmetry": "B2", "relative_intensity": null, "raman_active": true, "kinetic_energy": "F 100%", "motion": "stretches Cu–F symmetrically"}, {"frequency_cm-1": 657, "symmetry": "B1", "relative_intensity": null, "raman_active": true, "kinetic_energy": "F 62%, Cu 38%", "motion": "stretches Cu–F antisymmetrically"}, {"frequency_cm-1": 665, "symmetry": "E (⊥ c)", "relative_intensity": 100, "raman_active": true, "kinetic_energy": "F 60%, Cu 40%", "motion": "stretches Cu–F antisymmetrically"}, {"frequency_cm-1": 671, "symmetry": "A2 (∥ c)", "relative_intensity": 86, "raman_active": false, "kinetic_energy": "F 58%, Cu 42%", "motion": "stretches Cu–F antisymmetrically"}]}}, "ground_state": {"method": "r²SCAN", "program": "dft", "energy_above_hull_meV_per_atom": 61, "magnetic_order": "none"}, "notes_on_the_results": {"notes": ["The second strongest line, at 671 cm⁻¹, is 86% as strong as the strongest, so a small error could make them change places. No line or strength counts as a value, since the structure is unstable.", "The Born charges, as means over directions and each element's atoms, are 2.74 for Sr, 1.90 for Cu and −0.82 for F. A line's dipole needn't follow from the mean Born charges, since their principal values run from −1.49 to −0.38 for F.", "An imaginary frequency means that in r²SCAN the crystal would distort along that vibration. Moving the atoms along the vibration at 35i cm⁻¹ would lower the space group to C2, or further, depending on how its components are combined.", "The remaining notes are on the crystal's structure and ground state.", "Another structure of this formula, one from Alexandria in space group C2, lies 7 meV per atom below the crystal."]}, "run_times": {"this_property": ["r²SCAN DFPT Γ-point phonons, permittivity and Born charges with their ground state (11 atoms, 5×5×5 k-mesh, further k-points of its own for the field's response): 30 s on 16 vCPUs (AMD EPYC)."]}}